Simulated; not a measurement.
{"formula": "Zr3Ir2PdZn2Al", "space_group": "Amm2", "property": "plasma frequency and Fermi velocity", "method": {"name": "r²SCAN", "program": "The DFT code and BoltzTraP2 26.3.1", "known_error": "In our tests on 28 metals, its plasma frequencies missed the measured ones by 13% in the median and were mostly too high, most of all in the magnets Fe and FeSn, at 1.7 and 2.6 times the measured."}, "notes": ["BoltzTraP2 interpolated the bands from 578 irreducible k-points. The sums over the Fermi surface are at 300 K, without spin–orbit coupling. The plasma frequency is Drude's, unscreened. All electrons are taken to have one mean free path λ, which isn't calculated. Correlations that make electrons heavier are left out."], "structure": {"cell": {"a": 3.394, "b": 12.631, "c": 7.199}, "sites": [["Zr", "2a", 0, 0, 0], ["Zr", "4d", 0, 0.2058, 0.3983], ["Ir", "4e", 0.5, 0.1634, 0.1044], ["Pd", "2a", 0, 0, 0.5949], ["Zn", "4e", 0.5, 0.1343, 0.7309], ["Al", "2b", 0.5, 0, 0.3384]], "relaxed_in": "r²SCAN", "starting_structure": "a calculated one from the Open Quantum Materials Database"}, "values": {"plasma_frequency_eV": 3.52, "rms_fermi_velocity_1e5_m_per_s": 3.36, "resistivity_times_mean_free_path_1e-16_ohm_m2": 15.5, "lowest_plasma_frequency_eV": 2.93, "highest_plasma_frequency_eV": 4.47, "resistivity_times_mean_free_path_along_best_axis_1e-16_ohm_m2": 11.2, "resistivity_times_mean_free_path_along_worst_axis_1e-16_ohm_m2": 19.3}, "ground_state": {"method": "r²SCAN", "program": "dft", "energy_above_hull_meV_per_atom": 9, "magnetic_order": "none"}, "notes_on_the_results": {"notes": ["The plasma frequency is 4.47 eV along a, 2.93 along b and 2.93 along c, with a root mean square of 3.52. On their own k-mesh, these sums have 0.72 states per eV and atom at the Fermi level.", "The resistivity times λ is 11.2 × 10⁻¹⁶ Ω m² along a, 18.9 along c and 19.3 along b, with a harmonic mean of 15.5."]}, "run_times": {"this_property": ["r²SCAN single point with band energies (9 atoms, 288 k-points, bands at 92 k-points): 36 s on 4 vCPUs (AMD EPYC).", "r²SCAN single point with band energies, 4 runs (9 atoms, 288 k-points): from 16 s (bands at 228 k-points) to 23 s (bands at 578 k-points) on 16 vCPUs (AMD EPYC), summing to 78 s.", "BoltzTraP2, band interpolation and Boltzmann transport, 3 runs (9 atoms, 6 bands): from 5 s (92 irreducible k-points) to 5 s (578 irreducible k-points) on 4 vCPUs (AMD EPYC), summing to 15 s.", "Together these used 24 vCPU-minutes."]}}